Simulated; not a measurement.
{"formula": "Cs2NaCeF6", "space_group": "Fm-3m", "property": "refractive index and optical absorption", "method": {"name": "r²SCAN+U by independent particles, moved to HSE06's gap, without excitons, local fields, phonons or spin–orbit coupling", "program": "dft", "known_error": "We have no test on magnets, and in our tests on 54 other crystals with direct gaps over 1.2 eV, it missed the refractive index measured below the gap by 3% on average."}, "notes": ["In a magnet one shift for all transitions is crude, and those within an ion's own shell, which colour many such crystals, are missing. r²SCAN+U misplaces the f levels of Ce, so the transitions from or to them are unreliable.", "Spin–orbit coupling, which is left out, splits a partly filled f shell, and may change the gap and this spectrum markedly.", "The onsets share the error of HSE06's gap. We have no test on such magnets, and in our tests on 44 magnetic insulators of 3d metals HSE06 missed the measured gap by 0.7 eV on average.", "The remaining notes are on the crystal's structure and ground state.", "In our tests on UO₂, CeO₂ and CeF₃, the gap in r²SCAN+U was about 1 to 3 eV too narrow (against the measured gaps in Chen and Kaltsoyannis, J. Phys. Chem. C 126, 11426, 2022; Lukens et al., Chemical Science, 2023; and Itoh et al., Journal of Luminescence, 2009).", "r²SCAN+U can choose the wrong magnetic order, or give one to a crystal that really has none."], "caution": "The crystal's structure or ground state is in some doubt; see the notes after the results.", "structure": {"cell": {"a": 9.205}, "sites": [["Cs", "8c", 0.25, 0.25, 0.25], ["Na", "4a", 0, 0, 0], ["Ce", "4b", 0.5, 0.5, 0.5], ["F", "24e", 0.2507, 0, 0]], "relaxed_in": "r²SCAN+U (U = 1 eV on Ce)", "starting_structure": "a calculated one from the Materials Project"}, "values": {"refractive_index_at_long_wavelengths": 1.49, "electronic_permittivity": 2.22, "refractive_index_at_589_nm": 1.5, "abbe_number": 87, "onset_of_direct_absorption_at_1_per_μm_eV": 5.98, "onset_above_band_gap_eV": 1.49, "onset_of_direct_absorption_at_10_per_μm_eV": 6.05, "direct_absorption_at_589_nm_per_μm": 0, "efficiency_of_an_ideal_solar_cell_0.5_μm_thick_by_direct_absorption_percent": 0.0}, "ground_state": {"method": "r²SCAN+U", "program": "dft", "energy_above_hull_meV_per_atom": 3, "magnetic_order": "ferromagnetic", "kind_of_order_is_decided_in_this_method": false}, "notes_on_the_results": {"notes": ["Every transition is moved up by 2.11 eV, which makes the least direct gap 4.49 eV, as in HSE06. That is also its band gap.", "The transition across r²SCAN+U's least direct gap, at L, is forbidden or nearly so: its Kane energy 2|p|²/m is under 0.01 eV. No transition at that point up to 3.0 eV higher has a mean Kane energy of 1 eV.", "Direct absorption that is under 1 per μm, but can still matter in a thick piece, begins at the least direct gap of 4.49 eV.", "Up to 11 eV, the mean ε₂, smoothed by 0.1 eV, has a peak of 0.54 at 6.1 eV.", "The remaining notes are on the crystal's structure and ground state.", "The magnetic order is undecided, since the lowest states are too close to rank with confidence."]}, "run_times": {"this_property": ["HSE06 single point (10 atoms, 4×4×4 k-mesh, spin-polarised): 31 s on 16 vCPUs (AMD EPYC).", "r²SCAN+U single point with independent-particle optics, 2 runs (10 atoms, 6×6×6 k-mesh, spin-polarised): 35 s (1 k-point for the optics, 29 empty bands) and 4.9 min (51 empty bands, k·p interpolation between the k-points) on 4 vCPUs (Intel Xeon).", "Together these used 30 vCPU-minutes."]}}